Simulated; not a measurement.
{"formula": "Mn9Co7", "space_group": "Pm-3m", "property": "relaxed structure and formation energy", "method": {"name": "r²SCAN", "program": "dft", "known_error": "On magnetic metals in our tests, it missed measured formation enthalpies by 0.08 eV per atom and volumes by 2% on average. Its competing phases and elements may have used one too. Put on one zero, their energies agreed within 0.13 meV per atom in nine of ten, but about one magnetic run in fifty ended in another state."}, "notes": ["A learned potential took the relaxation's first steps, and DFT finished it. No distortion of lower symmetry was looked for, except any that an order of spins or orbitals brings, so the crystal may be unstable against one.", "The hull is built from a list of measured and predicted phases of these elements, in the same method. Most of those were relaxed by a learned potential and then loosely by DFT, which in a few left the potential's cell as it was.", "In our tests the cohesive energies of 22 transition metals missed by 0.4 eV per atom on average, and a compound carries its elements' errors in proportion.", "The states at the Fermi level are averaged over about 0.1 eV.", "A label such as Mn1 counts that element's sites, in the structure's order.", "The formation energy is relative to antiferromagnetic δ-Mn (lower in r²SCAN than its usual form) and ferromagnetic fcc Co (lower in r²SCAN than its usual form).", "Our list of phases has no other structure of this formula, so none was compared.", "r²SCAN puts the magnetic metals Cr, Fe and Co too low in energy beside many of their compounds, so one that has been made can seem unstable, most of all where that element is among its competing phases. In our tests, the formation energies of CoSb, Co₂P, Zr₂Co, HfCo₂, FeGe, FeSi and Cr₃Si lay about 0.1 to 0.2 eV per atom above measured ones, but those of Pt's alloys with Cr or Fe (CrPt₃, FePt, FePt₃ and Fe₃Pt) lay about as far below.", "r²SCAN can give a metal moments that are too large, or that the real one lacks, and can choose the wrong order.", "r²SCAN's large moments on Mn made several metals' volumes over 5% too large in our tests."], "structure": {"cell": {"a": 5.742}, "sites": [["Mn", "1a", 0, 0, 0], ["Mn", "8g", 0.2543, 0.2543, 0.2543], ["Co", "1b", 0.5, 0.5, 0.5], ["Co", "3c", 0, 0.5, 0.5], ["Co", "3d", 0.5, 0, 0]], "relaxed_in": "r²SCAN", "before_relaxation": {"source": "a guess, made by putting other elements into another crystal's structure, and relaxing or resizing it with learned potentials", "space_group": "Pm-3m", "cell": {"a": 5.711}, "sites": [["Mn", "1a", 0, 0, 0], ["Mn", "8g", 0.2541, 0.2541, 0.2541], ["Co", "1b", 0.5, 0.5, 0.5], ["Co", "3c", 0, 0.5, 0.5], ["Co", "3d", 0.5, 0, 0]]}}, "values": {"formation_energy_eV_per_atom": -0.147, "energy_above_hull_meV_per_atom": 56, "cohesive_energy_eV_per_atom": 4.03, "band_gap_eV": 0.0, "states_at_fermi_level_per_eV_per_atom": 0.62, "unenhanced_sommerfeld_coefficient_mJ_per_K2_per_mol_of_atoms": 1.46, "density_g_per_cm3": 7.96, "volume_Å3_per_atom": 11.83, "magnetic_order": "ferrimagnetic", "kind_of_order_is_decided_in_this_method": true, "net_moment_μB_per_formula_unit": 30.22, "dimensions_of_bonding": 3, "is_polar": false, "nearest_neighbours_Å": {"Mn–Co": 2.44, "Mn–Mn": 2.53}, "neighbours": {"Mn1": "8 Mn at 2.53 Å and 6 Co at 2.87 Å", "Mn2": "7 Co (1 at 2.44, 3 at 2.47 and 3 at 2.50 Å) and 7 Mn (1 at 2.53, 3 at 2.82 and 3 at 2.92 Å)", "Co1": "8 Mn at 2.44 Å and 6 Co at 2.87 Å", "Co2": "8 Mn at 2.47 Å and 6 Co at 2.87 Å", "Co3": "10 Mn (8 at 2.50 and 2 at 2.87 Å) and 4 Co at 2.87 Å"}, "lowest_mixture_of_other_formulas": [{"formula": "Mn2Co", "space_group": "I4/mmm", "share_of_atoms": 0.688, "formation_energy_eV_per_atom": -0.227, "structure_is_from": "our own calculations"}, {"formula": "MnCo2", "space_group": "Cmmm", "share_of_atoms": 0.312, "formation_energy_eV_per_atom": -0.151, "structure_is_from": "our own calculations"}], "energy_above_that_mixture_meV_per_atom": 56}, "notes_on_the_results": {"notes": ["The relaxed crystal is itself among the listed phases, one built by analogy with a form of Fe₉Co₇."]}, "run_times": {"relaxation_and_ground_state": ["The learned potential PET-OMat, first guess at the structure, which DFT may not use (16 atoms): 7 s on 4 vCPUs (Intel Xeon).", "r²SCAN single point, 24 runs (16 atoms, spin-polarised): from 15 s (54 k-points) to 92 s (256 k-points, light settings) on 4 vCPUs (AMD EPYC), summing to 20 min.", "r²SCAN single point, 21 runs (spin-polarised): from 13 s (16 atoms, 500 k-points) to 70 s (16 atoms, 256 k-points, light settings) on 16 vCPUs (AMD EPYC), summing to 11 min.", "r²SCAN relaxation, 3 runs (16 atoms, spin-polarised): from 15 s (256 k-points, 6 steps) to 22 s (192 k-points, 6 steps) on 16 vCPUs (AMD EPYC), summing to 53 s.", "r²SCAN single point, 20 runs (16 atoms, 256 k-points, spin-polarised, light settings): 41 s to 17 min each on 16 vCPUs (AMD EPYC), summing to 74 min.", "r²SCAN single point, 14 runs (16 atoms, 256 k-points, spin-polarised, light settings): 57 s to 3.0 min each on 4 vCPUs (AMD EPYC), summing to 25 min.", "r²SCAN single point, 5 runs (16 atoms, 256 k-points, spin-polarised, light settings): 2.4 to 8.2 min each on 32 vCPUs, summing to 20 min.", "r²SCAN single point, with its SCF unconverged, 3 runs (16 atoms, 256 k-points, spin-polarised, light settings): 3.4 to 6.7 min each on 4 vCPUs (AMD EPYC), summing to 16 min.", "r²SCAN single point, with its SCF unconverged, 5 runs (16 atoms, 256 k-points, spin-polarised, light settings): 3.3 to 11 min each on 16 vCPUs (AMD EPYC), summing to 27 min.", "r²SCAN relaxation, with its SCF unconverged (16 atoms, 256 k-points, spin-polarised, 4 steps): 6.6 min on 16 vCPUs (AMD EPYC).", "r²SCAN relaxation (16 atoms, 256 k-points, spin-polarised, 20 steps): 2.6 h on 16 vCPUs (Intel Xeon).", "r²SCAN single point with band energies (16 atoms, 500 k-points, bands at 55 k-points, spin-polarised): 13 s on 16 vCPUs (AMD EPYC).", "Together these used 88 vCPU-hours."]}}